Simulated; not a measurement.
{"formula": "FeRh2Cu", "space_group": "P4/mmm", "property": "magnetocrystalline anisotropy and orbital moments", "method": {"name": "r²SCAN with spin–orbit coupling, in the projected form, by second variation, summed by tetrahedra", "program": "dft", "known_error": "On 20 ferromagnetic metals in our tests, given their measured structures and orders, it had the measured easy direction for 16 and the anisotropy constant within a factor of two for 10, but another order can reverse its sign. r²SCAN has no unique form for spins that can tilt. On 60 random magnets with small cells, in the DFT code but with smearing, older PAW data and coarser k-meshes, the spin–orbit part in its multicollinear form, which we trust less, differed from the projected form's by a median of 21%, and had the other sign for 6. In the projected form, second variation came within 10% of self-consistent runs for 56 of the 58 of those that had both."}, "notes": ["The anisotropy is for 0 K, and includes the dipolar energy. We haven't tested the orbital moments against measurements.", "The remaining notes are on the crystal's structure and ground state.", "r²SCAN puts the magnetic metals Cr, Fe and Co too low in energy beside many of their compounds, so one that has been made can seem unstable, most of all where that element is among its competing phases.", "r²SCAN can give a metal moments that are too large, or that the real one lacks, and can choose the wrong order."], "caution": "The crystal's structure or ground state is in some doubt; see the notes after the results.", "values": {"anisotropy_constant_MJ_per_m3": -1.56, "anisotropy_energy_meV_per_magnetic_atom": -0.51, "easy_plane_at_right_angles_to": "c", "direction_is_clear_of_the_k_point_error": true, "orbital_moments_μB": {"spins along c": {"Fe": 0.064, "Rh": 0.055, "Cu": 0.005}, "spins along a": {"Fe": 0.056, "Rh": 0.059, "Cu": 0.0}}}, "structure": {"cell": {"a": 2.999, "c": 5.799}, "sites": [["Fe", "1a", 0, 0, 0], ["Rh", "2h", 0.5, 0.5, 0.2492], ["Cu", "1b", 0, 0, 0.5]], "relaxed_in": "r²SCAN", "starting_structure": "a calculated one from the Alexandria database"}, "ground_state": {"method": "r²SCAN", "program": "dft", "energy_above_hull_meV_per_atom": 44, "magnetic_order": "antiferromagnetic"}, "notes_on_the_results": {"notes": ["In the calculated order, spins are parallel out to 4.24 Å, and opposed in half of the Fe–Fe pairs at 5.80 Å and in none at 6.00 Å. The real crystal's pattern can be another.", "Spin–orbit coupling is added to the collinear state by second variation. In r²SCAN the spin moments within atomic spheres are Fe ±3.39; Rh ±0.87 and ±0.74; Cu ±0.10 and 0.00 μB. The magnetic atoms are taken to be those of Fe.", "The spins lie in the plane at right angles to c. Along c they cost 0.51 meV per magnetic atom more, so K = −1.56 MJ/m³, to within about 0.02 from the k-points and how they are summed.", "In meV per magnetic atom, the energy along a less that along c is made of −0.265 from spin–orbit coupling in second variation with smearing, −0.015 from removing the smearing and −0.229 from the dipolar fields between the atoms (without a sample's shape). Half the change in each element's spin–orbit energy is Fe +0.088, Rh −0.392, Cu +0.033. That splits what two elements cause together equally between them, and would add up to the first part if second order were exact.", "Orbital moments are means over a site's atoms, projected on orthogonalised (Löwdin) atomic orbitals, in second variation, and positive where parallel to the atom's spin.", "The dipolar part is summed over the spin density of the run without spin–orbit coupling. It leaves out each atom's field on itself, taking an atom to be all the points that lie nearest to it. With touching spheres as the atoms, it would be −0.228 meV per magnetic atom, in place of −0.229.", "In its projected form, r²SCAN sees the spin density only along the direction that is being tested, so a tilt of the spins away from that direction has no exchange field.", "The finest k-mesh has 1,568 points. The directions' energies are summed on it by tetrahedra, which have no smearing but converge more slowly with the k-mesh. The density, the spin and orbital moments and the elements' shares have a Gaussian smearing of 0.1 eV. The PAW data and the cutoff, of 561 eV, are the defaults of the DFT code.", "The remaining notes are on the crystal's structure and ground state.", "The ground state leaves out spin–orbit coupling, which is strong on Rh, and can change or remove the moments, and with them the order and any gap."]}, "run_times": {"this_property": ["r²SCAN single point (16 atoms, 196 k-points, spin-polarised): 42 s on 8 vCPUs (Intel Xeon).", "NumPy and SciPy, dipolar sum over the spin density: 8 s on 8 vCPUs (Intel Xeon).", "r²SCAN single point with force-theorem magnetic anisotropy, continued from the converged state, 2 runs (16 atoms, 196 k-points, spin-polarised): 2.1 min and 5.6 min (1,568-point k-mesh for the non-self-consistent bands) on 8 vCPUs (Intel Xeon).", "Together these used 68 vCPU-minutes."]}}